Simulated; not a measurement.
{"formula": "Y2S6O21", "space_group": "P-1", "property": "relaxed structure and formation energy", "method": {"name": "r²SCAN", "program": "dft", "known_error": "On oxides and halides in our tests, it missed measured formation enthalpies by 0.07 eV per atom and volumes by 1% on average. Its competing phases and elements may have used any of our builds. Put on one zero, their energies agreed within 0.13 meV per atom in nine of ten, but about one magnetic run in fifty ended in another state."}, "notes": ["The hull is built from a list of measured and predicted phases of these elements, in the same method. Most of those were relaxed by a learned potential and then loosely by DFT, which in a few left the potential's cell as it was.", "In our tests the cohesive energies of 22 transition metals missed by 0.4 eV per atom on average, and a compound carries its elements' errors in proportion.", "A label such as Y1 counts that element's sites, in the structure's order.", "Our list of phases has no other structure of this formula, so none was compared.", "The gap in r²SCAN is typically 20 to 30% too narrow, by our tests."], "values": {"formation_energy_eV_per_atom": -1.872, "energy_above_hull_meV_per_atom": 0, "cohesive_energy_eV_per_atom": 4.82, "band_gap_eV": 6.08, "gap_is_direct": false, "least_direct_gap_eV": 6.11, "density_g_per_cm3": 3.11, "volume_Å3_per_atom": 12.99, "magnetic_order": "none", "dimensions_of_bonding": 3, "is_polar": false, "nearest_neighbours_Å": {"S–O": 1.42, "Y–O": 2.3}, "neighbours": {"Y1": "8 O at 2.30 to 2.63 Å [1 more O at 3.13 Å]", "Y2": "8 O at 2.31 to 2.40 Å", "S1 and S2": "4 O at 1.44 to 1.60 Å", "S3, S4, S5 and S6": "4 O (3 at 1.42 to 1.46 and 1 at 1.64 to 1.70 Å)", "O1, O2, O4, O5, O6, O7, O9, O10, O12, O14, O15, O17, O18, O19 and O21": "1 S at 1.44 to 1.46 Å and 1 Y at 2.30 to 2.40 Å", "O3, O13 and O16": "2 S at 1.59 to 1.70 Å (117 to 126° apart)", "O8": "1 S at 1.43 Å and 1 Y at 2.63 Å", "O11 and O20": "1 S at 1.42 to 1.43 Å"}, "lowest_mixture_of_other_formulas": [{"formula": "Y2(SO4)3", "space_group": "Pbcn", "share_of_atoms": 0.586, "formation_energy_eV_per_atom": -2.321, "structure_is_from": "the Materials Project"}, {"formula": "SO3", "space_group": "P2_1/c", "share_of_atoms": 0.414, "formation_energy_eV_per_atom": -1.117, "structure_is_from": "the Materials Project"}], "energy_above_that_mixture_meV_per_atom": -49}, "structure": {"cell": {"a": 6.557, "b": 10.045, "c": 11.515, "alpha": 90.4, "beta": 95.43, "gamma": 93.85}, "sites": [["Y", "2i", 0.0805, 0.0918, 0.2598], ["Y", "2i", 0.3284, 0.413, 0.7191], ["S", "2i", 0.0706, 0.8093, 0.4489], ["S", "2i", 0.1485, 0.4413, 0.2368], ["S", "2i", 0.1817, 0.1634, 0.9309], ["S", "2i", 0.1921, 0.6647, 0.9096], ["S", "2i", 0.4353, 0.07, 0.7695], ["S", "2i", 0.4529, 0.7003, 0.5371], ["O", "2i", -0.0094, 0.9186, 0.1263], ["O", "2i", 0.0045, 0.5073, 0.6948], ["O", "2i", 0.0399, 0.422, 0.1073], ["O", "2i", 0.0246, 0.8135, 0.569], ["O", "2i", 0.09, 0.2549, 0.6305], ["O", "2i", 0.1488, 0.9364, 0.4058], ["O", "2i", 0.1683, 0.7778, 0.8316], ["O", "2i", 0.1928, 0.1653, 0.0556], ["O", "2i", 0.2101, 0.3104, 0.2735], ["O", "2i", 0.2106, 0.2938, 0.8789], ["O", "2i", 0.2169, 0.6957, 0.0305], ["O", "2i", 0.2512, 0.0065, 0.7081], ["O", "2i", 0.2477, 0.709, 0.4423], ["O", "2i", 0.3233, 0.534, 0.2261], ["O", "2i", 0.3306, 0.5711, 0.8693], ["O", "2i", 0.3853, 0.0852, 0.9053], ["O", "2i", 0.3759, 0.6227, 0.6312], ["O", "2i", 0.3931, 0.0126, 0.2189], ["O", "2i", 0.4237, 0.3757, 0.5342], ["O", "2i", 0.4687, 0.1666, 0.4331], ["O", "2i", 0.4864, 0.2043, 0.7316]], "relaxed_in": "r²SCAN", "before_relaxation": {"source": "a guess, made by putting other elements into another crystal's structure, and relaxing or resizing it with learned potentials", "space_group": "P-1", "cell": {"a": 6.51, "b": 10.097, "c": 11.395, "alpha": 90.96, "beta": 96.76, "gamma": 94.71}, "sites": [["Y", "2i", 0.0941, 0.0961, 0.2626], ["Y", "2i", 0.3316, 0.4117, 0.7219], ["S", "2i", 0.0788, 0.8126, 0.4494], ["S", "2i", 0.1403, 0.4455, 0.2364], ["S", "2i", 0.1739, 0.1671, 0.9323], ["S", "2i", 0.2092, 0.6698, 0.9085], ["S", "2i", 0.4281, 0.0703, 0.7735], ["S", "2i", 0.4642, 0.7007, 0.5407], ["O", "2i", 0.0014, 0.9132, 0.1308], ["O", "2i", 0.01, 0.5063, 0.6921], ["O", "2i", 0.0226, 0.4239, 0.1063], ["O", "2i", 0.0261, 0.8069, 0.5688], ["O", "2i", 0.0776, 0.2509, 0.6384], ["O", "2i", 0.1578, 0.9429, 0.4147], ["O", "2i", 0.1762, 0.7774, 0.8265], ["O", "2i", 0.1803, 0.1682, 0.0587], ["O", "2i", 0.2087, 0.3172, 0.2723], ["O", "2i", 0.2115, 0.2981, 0.8842], ["O", "2i", 0.2391, 0.7061, 0.0303], ["O", "2i", 0.2405, 0.0065, 0.7084], ["O", "2i", 0.2633, 0.7175, 0.4421], ["O", "2i", 0.3137, 0.5414, 0.2252], ["O", "2i", 0.3495, 0.5769, 0.8704], ["O", "2i", 0.3766, 0.0877, 0.9099], ["O", "2i", 0.3799, 0.6208, 0.6306], ["O", "2i", 0.4011, 0.0124, 0.2125], ["O", "2i", 0.413, 0.3727, 0.5323], ["O", "2i", 0.4467, 0.1685, 0.4213], ["O", "2i", 0.4831, 0.2034, 0.7354]]}}, "notes_on_the_results": {"notes": ["DFT reaches this structure both by itself and after a learned potential has taken the relaxation's first steps. No distortion of lower symmetry was looked for, except any that an order of spins or orbitals brings, so the crystal may be unstable against one.", "Through its 8 O, each Y shares corners with 8 S. Through their 4 O, S1 to S3 and S5 each share corners with 3 Y and 1 S (S–O–S 117 to 126°). Through their 4 O, S4 and S6 each share corners with 2 Y and 1 S (S–O–S 117 to 126°).", "The formation energy is relative to hcp Y (ferromagnetic in r²SCAN, unlike the real metal; the moments lower that metal by about 40 meV per Y atom), orthorhombic S₈ and O₂ molecules.", "The relaxed crystal is itself among the listed phases, one built by analogy with a form of Bi₂S₆O₂₁.", "No moments survive from a start with parallel spins.", "The band gap is indirect, from the zone-boundary point k = (0.5, −0.5, 0) to the zone-boundary point k = (0.5, 0, 0). The least direct gap lies at the zone-boundary point k = (0.5, 0, −0.5). Here k is in the reciprocal axes of the conventional cell."]}, "run_times": {"relaxation_and_ground_state": ["The learned potential PET-MAD, first guess at the structure, which DFT may not use (58 atoms): 31 s on 4 vCPUs (AMD EPYC).", "r²SCAN single point, 3 runs (58 atoms): from 42 s (16 k-points, spin-polarised) to 46 s (60 k-points) on 16 vCPUs (Intel Xeon), summing to 2.2 min.", "r²SCAN relaxation, 2 runs (58 atoms): 21 s (12 k-points, 7 steps) and 31 s (16 k-points, 8 steps) on 16 vCPUs (Intel Xeon).", "r²SCAN single point with band energies, 2 runs (58 atoms, 16 k-points): 25 s (bands at 45 k-points) and 35 s (bands at 64 k-points) on 16 vCPUs.", "Together these used 67 vCPU-minutes."]}}